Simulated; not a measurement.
{"formula": "Ti5FeSb3", "space_group": "P6_3/mcm", "property": "relaxed structure and formation energy", "method": {"name": "r²SCAN", "program": "dft", "known_error": "On magnetic metals in our tests, it missed measured formation enthalpies by 0.08 eV per atom and volumes by 2% on average. Its competing phases and elements may have used any of our builds. Put on one zero, their energies agreed within 0.13 meV per atom in nine of ten, but about one magnetic run in fifty ended in another state."}, "notes": ["The values with spin–orbit coupling rest on a further run, with no atom moved and the spins started along c. All the others leave it out.", "The hull is built from a list of measured and predicted phases of these elements, in the same method. Most of those were relaxed by a learned potential and then loosely by DFT, which in a few left the potential's cell as it was.", "In our tests the cohesive energies of 22 transition metals missed by 0.4 eV per atom on average, and a compound carries its elements' errors in proportion.", "The states at the Fermi level are averaged over about 0.1 eV.", "A label such as Ti1 counts that element's sites, in the structure's order.", "The formation energy is relative to ω-Ti (lower in r²SCAN than its usual form), ferromagnetic bcc Fe and rhombohedral Sb.", "Our list of phases has no other structure of this formula, so none was compared.", "r²SCAN puts the magnetic metals Cr, Fe and Co too low in energy beside many of their compounds, so one that has been made can seem unstable, most of all where that element is among its competing phases. In our tests, the formation energies of CoSb, Co₂P, Zr₂Co, HfCo₂, FeGe, FeSi and Cr₃Si lay about 0.1 to 0.2 eV per atom above measured ones, but those of Pt's alloys with Cr or Fe (CrPt₃, FePt, FePt₃ and Fe₃Pt) lay about as far below.", "r²SCAN can give a metal moments that are too large, or that the real one lacks, and can choose the wrong order."], "values": {"formation_energy_eV_per_atom": -0.508, "energy_above_hull_meV_per_atom": 0, "cohesive_energy_eV_per_atom": 4.48, "band_gap_eV": 0.0, "states_at_fermi_level_per_eV_per_atom": 0.7, "unenhanced_sommerfeld_coefficient_mJ_per_K2_per_mol_of_atoms": 1.65, "density_g_per_cm3": 6.94, "volume_Å3_per_atom": 17.56, "magnetic_order": "ferromagnetic", "kind_of_order_is_decided_in_this_method": true, "net_moment_μB_per_formula_unit": 1.28, "formation_energy_with_spin_orbit_eV_per_atom": -0.506, "band_gap_with_spin_orbit_eV": 0.0, "states_at_fermi_level_with_spin_orbit_per_eV_per_atom": 0.71, "dimensions_of_bonding": 3, "is_polar": false, "nearest_neighbours_Å": {"Ti–Fe": 2.57, "Ti–Ti": 2.73, "Ti–Sb": 2.78}, "neighbours": {"Ti1": "8 Ti (2 at 2.73 and 6 at 3.33 Å) and 6 Sb at 2.89 Å", "Ti2": "2 Fe at 2.57 Å, 5 Sb (2 at 2.78, 1 at 2.87 and 2 at 2.89 Å) and 8 Ti (4 at 3.33 and 4 at 3.50 Å)", "Fe": "6 Ti at 2.57 Å and 2 Fe at 2.73 Å", "Sb": "9 Ti (2 at 2.78, 1 at 2.87 and 6 at 2.89 Å)"}, "shortest_distances_of_other_pairs_Å": {"Sb–Sb": 3.34, "Fe–Sb": 3.41}, "lowest_mixture_of_other_formulas": [{"formula": "Ti10Sb7", "space_group": "P-31m", "share_of_atoms": 0.687, "formation_energy_eV_per_atom": -0.566, "structure_is_by_analogy": true}, {"formula": "Ti10FeSb5", "space_group": "I422", "share_of_atoms": 0.162, "formation_energy_eV_per_atom": -0.528, "structure_is_from": "the Materials Project"}, {"formula": "TiFe2", "space_group": "Fd-3m", "share_of_atoms": 0.151, "formation_energy_eV_per_atom": -0.218, "structure_is_by_analogy": true}], "energy_above_that_mixture_meV_per_atom": -1}, "structure": {"cell": {"a": 8.171, "c": 5.467}, "sites": [["Ti", "4d", "1/3", "2/3", 0], ["Ti", "6g", 0.2669, 0, 0.25], ["Fe", "2b", 0, 0, 0], ["Sb", "6g", 0.6176, 0, 0.25]], "relaxed_in": "r²SCAN", "before_relaxation": {"source": "a guess, made by putting other elements into another crystal's structure, and relaxing or resizing it with learned potentials", "space_group": "P6_3/mcm", "cell": {"a": 8.201, "c": 5.448}, "sites": [["Ti", "4d", "1/3", "2/3", 0], ["Ti", "6g", 0.2649, 0, 0.25], ["Fe", "2b", 0, 0, 0], ["Sb", "6g", 0.617, 0, 0.25]]}}, "notes_on_the_results": {"notes": ["DFT reaches this structure both by itself and after a learned potential has taken the relaxation's first steps. No distortion of lower symmetry was looked for, except any that an order of spins or orbitals brings, so the crystal may be unstable against one.", "The TiFe₂ in the mixture lies 7 meV per atom below a measured form, which is in space group P6_3/mmc (COD 1539904).", "The relaxed crystal is itself among the listed phases, one built by analogy with a form of Zr₅FeSb₃."]}, "run_times": {"relaxation_and_ground_state": ["The learned potential PET-OMat, first guess at the structure, which DFT may not use (18 atoms): 9 s on 4 vCPUs (AMD EPYC).", "r²SCAN single point, 2 runs (18 atoms): 17 s (175 k-points, light settings) and 24 s (45 k-points, spin-polarised) on 4 vCPUs (AMD EPYC).", "r²SCAN single point, 13 runs (spin-polarised): from 10 s (18 atoms, 175 k-points, light settings) to 89 s (36 atoms, 180 k-points) on 16 vCPUs (AMD EPYC), summing to 7.8 min.", "r²SCAN relaxation, 4 runs (spin-polarised): from 16 s (18 atoms, 80 k-points, 4 steps) to 2.0 min (36 atoms, 100 k-points, 5 steps) on 16 vCPUs (AMD EPYC), summing to 4.8 min.", "r²SCAN single point (18 atoms, 45 k-points, spin-polarised): 68 s on 4 vCPUs (AMD EPYC).", "r²SCAN single point (18 atoms, 175 k-points, spin-polarised, light settings): 26 s on 16 vCPUs (AMD EPYC).", "r²SCAN single point with band energies (18 atoms, 360 k-points, bands at 78 k-points, spin-polarised): 36 s on 16 vCPUs (AMD EPYC).", "r²SCAN single point with density of states (18 atoms, 96 k-points, 768-point k-mesh for the density of states, spin-polarised): 23 s on 16 vCPUs (AMD EPYC).", "r²SCAN+SOC single point with density of states (18 atoms, 96 k-points, 768-point k-mesh for the density of states): 80 s on 16 vCPUs (AMD EPYC).", "Together these used 4.2 vCPU-hours."]}}